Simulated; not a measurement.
{"formula": "TiNb(PO4)3", "space_group": "R3c", "property": "electric field gradients and quadrupole couplings", "method": {"name": "r²SCAN", "program": "dft", "known_error": "In our tests on 74 crystals, 83 quadrupole couplings of various elements lay typically 10% from the measured ones, and within 25% four times in five, though small ones can be far off."}, "notes": ["The gradients are for atoms at rest. Vzz is the tensor's principal value of largest size. A coupling is the size of eQVzz/h, for the isotope's tabulated quadrupole moment Q (Stone, IAEA, INDC(NDS)-0833, 2021). A site's number counts its element's sites in the structure's order.", "The remaining notes are on the crystal's structure and ground state.", "In a wide-gap oxide of Ti, V, Nb, Ta, Mo or W, the gap in r²SCAN is typically 0 to 15% below the measured edge of absorption, by our tests."], "values": {"sites": {"Ti": {"Vzz_1e21_V_per_m2": 0.5, "asymmetry": 0.0, "isotope": "49Ti", "quadrupole_coupling_size_MHz": 3.0, "highest_NQR_line_MHz": 0.644}, "Nb": {"Vzz_1e21_V_per_m2": 2.47, "asymmetry": 0.0, "Vzz_axis": "along c", "isotope": "93Nb", "quadrupole_coupling_size_MHz": 19.1, "highest_NQR_line_MHz": 3.19}, "P": {"Vzz_1e21_V_per_m2": -2.02, "asymmetry": 0.42}, "O1": {"Vzz_1e21_V_per_m2": 9.27, "asymmetry": 0.07, "isotope": "17O", "quadrupole_coupling_size_MHz": 5.74, "highest_NQR_line_MHz": 1.72}, "O2": {"Vzz_1e21_V_per_m2": 9.78, "asymmetry": 0.04, "isotope": "17O", "quadrupole_coupling_size_MHz": 6.05, "highest_NQR_line_MHz": 1.82}, "O3": {"Vzz_1e21_V_per_m2": 9.7, "asymmetry": 0.05, "isotope": "17O", "quadrupole_coupling_size_MHz": 6.0, "highest_NQR_line_MHz": 1.8}, "O4": {"Vzz_1e21_V_per_m2": 9.57, "asymmetry": 0.05, "isotope": "17O", "quadrupole_coupling_size_MHz": 5.93, "highest_NQR_line_MHz": 1.78}}}, "structure": {"cell": {"a": 8.625, "c": 22.028}, "sites": [["Ti", "6a", 0, 0, 0.0001], ["Nb", "6a", 0, 0, 0.2186], ["P", "18b", 0.0078, 0.2852, 0.1079], ["O", "18b", 0.0283, 0.2015, 0.7666], ["O", "18b", 0.0336, 0.1981, 0.0522], ["O", "18b", 0.1647, 0.4705, 0.8313], ["O", "18b", 0.1697, 0.4694, 0.1175]], "relaxed_in": "r²SCAN", "starting_structure": "a calculated one from the Materials Project"}, "ground_state": {"method": "r²SCAN", "program": "dft", "energy_above_hull_meV_per_atom": 0, "magnetic_order": "none"}, "notes_on_the_results": {"notes": ["By Löwdin's projections, Nb's d orbitals hold 2.89 electrons, and dxy + dx²−y² − (dxz + dyz)/2 − dz² is +0.03, with z along the axis of Vzz. These counts move charge from anions to cations, so they compare only between sites with like neighbours, and to about 0.03 electron. A positive imbalance makes Vzz more positive, but uneven p orbitals, which aren't counted, often outweigh it."]}, "run_times": {"this_property": ["r²SCAN single point with electric field gradients (34 atoms, 108 k-points): 18 s on 16 vCPUs (AMD EPYC).", "r²SCAN single point (34 atoms, 108 k-points): 23 s on 16 vCPUs (AMD EPYC).", "Together these used 11 vCPU-minutes."]}}